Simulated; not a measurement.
{"formula": "In4Br7", "space_group": "R-3m", "property": "orbital make-up of the electronic states", "method": {"name": "r²SCAN+rVV10, with Löwdin's projections of the states", "program": "our DFT code", "known_error": "In our tests on 61 crystals, our DFT code and VASP agreed within 0.05 eV on a centre and 1 point on a share nine times in ten, but another choice of orbitals often changes a share by 10 to 60% of itself, and typically moves a centre by 0.1 eV, or by 0.3 for an early metal's d and 0.7 for a metal's p."}, "notes": ["Our DFT code projects the states on free atoms' orbitals, made orthogonal by Löwdin's method, and our own script averages over energy, so counts and shares are approximate.", "A shell's centre is the mean energy of the middle 80% of its filled states, over all its element's atoms, and its marks are the means around their 10% and 90% points. Its count includes its share of the bonds, so a formally empty shell has one too.", "Energies are from the valence-band top, and states are counted down to −17 eV. A shell may have gaps between its marks, so its centre is a mean and needn't be a level. Weight in a distant band can pull a mark far out, and the centre too.", "The shares of the highest filled and the lowest empty state are means over any states that are degenerate with them. Those within 0.3 eV can differ, since a flatter band nearby can outweigh that state.", "The rest of the states lies in shells that aren't named, such as most elements' outer s, or in no orbital, as between the atoms.", "These states are calculated without spin–orbit coupling, which would split Br 4p and In 5p.", "The remaining notes are on the crystal's structure and ground state.", "A real form can lie above another if it is made at high pressure or temperature. DFT can also misrank two forms, as r²SCAN puts rutile above anatase, and hcp Co above bcc.", "The gap of a halide in r²SCAN+rVV10 is typically 25 to 35% too narrow, by our tests."], "structure": {"cell": {"a": 7.524, "c": 46.01}, "sites": [["In", "3a", 0, 0, 0], ["In", "3b", 0, 0, 0.5], ["In", "6c", 0, 0, 0.0839], ["In", "6c", 0, 0, 0.2091], ["In", "6c", 0, 0, 0.3514], ["Br", "6c", 0, 0, 0.1544], ["Br", "18h", 0.1532, 0.8468, 0.4386], ["Br", "18h", 0.168, 0.832, 0.9664]], "relaxed_in": "r²SCAN+rVV10", "starting_structure": "a measured one from the Crystallography Open Database"}, "values": {"filled_shells": {"In 5s": {"electrons_per_atom": 1.6, "centre_eV": -2.8, "lower_mark_eV": -6.7, "upper_mark_eV": -0.2}, "In 5p": {"electrons_per_atom": 1.0, "centre_eV": null, "lower_mark_eV": null, "upper_mark_eV": -1.4}, "Br 4p": {"electrons_per_atom": 5.3, "centre_eV": -1.95, "lower_mark_eV": -3.9, "upper_mark_eV": -0.9}}, "shares_within_0.3_eV_of_the_valence_band_top_percent": {"In 5s": 49, "Br 4p": 44, "In 5p": 6, "the rest": 1}, "shares_within_0.3_eV_of_the_conduction_band_bottom_percent": {"In 5s": 48, "Br 4p": 35, "In 5p": 9, "the rest": 9}, "shares_of_the_highest_filled_state_percent": {"Br 4p": 47, "In 5s": 46, "In 5p": 5, "the rest": 1}, "shares_of_the_lowest_empty_state_percent": {"In 5s": 48, "Br 4p": 35, "In 5p": 7, "the rest": 10}}, "ground_state": {"method": "r²SCAN+rVV10", "program": "our DFT code", "energy_above_hull_meV_per_atom": 35, "magnetic_order": "none"}, "notes_on_the_results": {"notes": ["Part of In 5p lies far down, among the s bands, which pull its lower mark down to −14.6 eV, and can pull its centre too, which comes out at −5.23 eV, so neither is given as a value.", "The remaining notes are on the crystal's structure and ground state.", "Another structure of this formula, one from the Materials Project in space group C2/c, lies 7 meV per atom below the crystal."]}, "run_times": {"this_property": ["Our DFT code, r²SCAN+rVV10 single point with density of states (22 atoms, 4×4×4 k-mesh, 9×9×9 k-mesh for the density of states): 61 s on 16 vCPUs (AMD EPYC)."]}}